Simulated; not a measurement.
{"material": "amorphous Ta₅₄Ti₃₆Si₁₀ oxide", "nominal_atomic_percent": {"O": 69.42, "Si": 3.06, "Ta": 16.51, "Ti": 11.01}, "how_its_cells_were_made": "The learned potential PET-MAD-S 1.6 cooled 6 melts of about 99 atoms (starting temperature 4100 to 4400 K) at 90 to 98 K/ps, with its pressure corrected to DFT's, to 45% of their starting temperature, and then to 300 K in a few ps. VASP, in r²SCAN+rVV10 without spin, then relaxed each glass's atoms and volume at 0 K. Springs kept the hot anions from pairing. So fast a quench leaves more disorder than a real glass has, and the composition may really crystallise or unmix.", "cell": "Number 5 of 6. One cell's values scatter about the glass's.", "atoms_in_the_cell": {"O": 71, "Si": 3, "Ta": 18, "Ti": 10}, "structure": {"method": "A learned potential's quench, last relaxed in r²SCAN+rVV10 by our DFT code.", "cubic_cell_side_angstrom": 10.998, "positions_angstrom": {"O": [[9.16, 2.87, 8.26], [4.25, 9.96, 1.26], [10.78, 0.52, 6.68], [9.07, 7.86, 6.57], [1.54, 6.26, 0.68], [2.3, 7.44, 3.37], [9.39, 9.87, 4.7], [5.45, 5.52, 0.5], [7.17, 7.68, 0.73], [4.81, 5.66, 9.07], [2.23, 9.16, 10.45], [5.4, 0.36, 10.16], [5.93, 10.33, 7.85], [5.2, 2.99, 8.58], [0.69, 2.86, 7.54], [2.73, 5.46, 5.35], [9.24, 2.65, 5.85], [4.15, 4.58, 2.82], [1.03, 10.14, 8.53], [9.99, 4.51, 10.48], [6.1, 6.73, 3.09], [5.45, 0.97, 4.19], [6.78, 9.08, 5.71], [0.04, 7.66, 4.64], [8.09, 0.56, 6.59], [7.8, 4.86, 1.54], [6.82, 0.86, 1.59], [10.77, 0.95, 9.39], [5.39, 4.97, 6.14], [4.94, 8.2, 10.4], [6.5, 3.04, 10.93], [1.17, 3.59, 5.29], [2.85, 0.65, 10.27], [8.11, 10.47, 10.58], [4.02, 10.15, 5.74], [0.62, 9.9, 3.23], [8.08, 5.48, 6.18], [7.71, 8.05, 9.38], [0.72, 4.81, 8.87], [8.61, 7.46, 3.85], [10.56, 9.62, 10.89], [7.32, 5.27, 9.76], [3.82, 2.93, 5.04], [1.6, 8.69, 6.44], [4.31, 1.6, 1.46], [3.28, 0.1, 3.35], [1.85, 1.04, 5.12], [9.76, 7.04, 10.86], [2.15, 2.55, 2.59], [5.7, 7.4, 7.81], [0.35, 5.96, 6.21], [3.55, 3.57, 10.78], [1.04, 2.74, 10.72], [6.88, 2.9, 6.53], [9.44, 4.82, 4.26], [1.34, 5.17, 3.03], [6.23, 9.54, 2.92], [8.84, 9.08, 1.89], [10.95, 7.45, 2.21], [1.32, 0.55, 1.23], [10.8, 1.54, 3.78], [9.43, 9.88, 8.09], [4.0, 7.57, 5.91], [8.93, 2.29, 10.92], [7.29, 1.47, 8.75], [0.63, 7.42, 9.18], [6.72, 3.99, 3.77], [2.44, 6.53, 7.64], [3.33, 4.2, 7.44], [3.71, 9.14, 8.36], [4.47, 1.36, 6.89]], "Si": [[1.32, 6.61, 2.27], [8.14, 2.07, 7.23], [10.64, 10.89, 8.14]], "Ta": [[2.7, 2.07, 0.57], [9.5, 6.49, 5.32], [2.67, 3.99, 3.79], [4.05, 9.85, 10.47], [4.34, 6.09, 7.16], [6.0, 5.08, 2.37], [1.5, 4.6, 7.06], [7.42, 1.18, 10.82], [6.27, 6.93, 9.9], [1.83, 7.22, 5.23], [8.77, 8.65, 10.9], [1.39, 0.55, 3.19], [0.08, 2.02, 5.57], [1.93, 8.43, 8.3], [10.74, 3.04, 9.38], [8.51, 9.69, 6.29], [5.18, 9.04, 6.71], [5.25, 0.22, 2.5]], "Ti": [[7.25, 8.15, 2.6], [5.13, 4.11, 10.14], [5.54, 1.01, 8.44], [8.16, 4.17, 10.96], [0.23, 6.11, 10.37], [4.93, 3.23, 6.66], [8.02, 4.05, 5.08], [10.15, 8.74, 3.25], [0.96, 10.6, 10.58], [3.81, 0.84, 5.12]]}}, "density": {"method": "The volume that VASP's r²SCAN+rVV10 gave after the learned potential's quench.", "known_error": "It was 4% from the measured density (root mean square) in 45 oxide glasses and dense films.", "g_per_cm3": 6.19}, "thermal_conductivity": {"method": "Calculated by the harmonic theory of Allen and Feldman, in r²SCAN+rVV10 without spin, by our plane-wave PAW DFT code. That relaxed the cell's atoms again at its volume, to 0.003 eV/Å, and found its force constants by perturbation theory, at 500 eV and Γ. They were interpolated to 4×4×4 wavevectors, with the long-ranged forces of the Born charges. A mode's diffusivity sums its couplings to the others by the heat flux, and we gave that sum's delta function a Gaussian's standard deviation of 1.2 meV, which is four spacings of the lower half of the modes. The modes have Bose–Einstein statistics, and the structure is frozen at every temperature. Anharmonicity, the long free paths of sound waves, any electrons' heat and a film's interfaces are left out.", "known_error": "It usually reads low, and it failed its check on films. For about 55 bulk oxide glasses at room temperature, it gave a median 0.8 of the measured value, and 0.65 to 1.1 for eight in ten. About a quarter of those were measured as diffusivities, which we multiplied by our own heat capacities. For 19 oxide and nitride films the median was 0.8 too, but that range was 0.5 to 1.6, and it predicted the changes between one laboratory's films no better than assuming none. In–Zn and In–Ga–Zn oxides read 0.45 to 0.75, and no oxide of Hf or Zr could be checked. Other temperatures are nearly unchecked, and the cold values can be much lower still, as Si₃N₄'s was at 100 K.", "at_300_k_w_per_m_k": 0.755, "along_x_y_and_z_at_300_k_w_per_m_k": [0.789, 0.799, 0.678], "by_temperature_w_per_m_k": {"100 K": 0.345, "150 K": 0.492, "200 K": 0.605, "250 K": 0.691, "300 K": 0.755, "400 K": 0.841, "500 K": 0.892, "600 K": 0.923}}, "dielectric_response": {"method": "Perturbation theory in r²SCAN+rVV10 by our DFT code, on a shifted 2×2×2 mesh, with the ions' part from the harmonic modes at Γ. One soft mode can dominate that part in a cell.", "known_error": "These weren't themselves checked against measurements. In 356 oxide cells both constants were a median 2% above those of a method in VASP, whose static constant erred by about 25% against measured oxides. That one was 1.6 to 1.8 times too high for five of nine films with much La or Zr, and only 0.4 to 0.6 of the four highest measured constants, those of Nb₂O₅, SrTa₂O₆, LaLuO₃ and a bismuth borate.", "electronic_dielectric_constant": 4.46, "static_dielectric_constant": 21.0, "mean_born_charges_e": {"O": -2.5, "Si": 4.08, "Ta": 6.33, "Ti": 5.12}}, "run_times": ["r²SCAN+rVV10 relaxation, perturbation theory with a field and Allen–Feldman sums in our DFT code (102 atoms): 561 s on 16 vCPUs (AMD EPYC)."]}